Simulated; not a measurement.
{"formula": "LiHfON", "space_group": "P4/mmm", "property": "spin–orbit splittings at the band edges", "method": {"name": "r²SCAN with spin–orbit coupling", "program": "dft", "known_error": "In our tests on 11 semiconductors with no atom heavier than tellurium, r²SCAN's split-off energies were typically 5% under the measured ones (in Carrier and Wei, arXiv:cond-mat/0403409), while its gaps are usually too narrow, and its spin splittings have had only one test against measurement (Sakano et al., arXiv:1205.3005)."}, "notes": ["The bands, and so the gap, were made self-consistent with spin–orbit coupling, with no atom moved.", "The crystal has an inversion, which with time reversal keeps every level twofold, so no band's spins are split.", "The remaining notes are on the crystal's structure and ground state.", "The ground state's two gaps alone don't show whether spin–orbit coupling has inverted the bands."], "caution": "Some of these results are doubtful; see the notes after them.", "values": {"r²SCAN_gap_without_the_coupling_eV": 0.21, "r²SCAN_gap_with_the_coupling_eV": 0.13, "valence_top_at": "Γ", "conduction_bottom_at": "Γ", "valence_spin_splitting_meV": 0, "valence_spin_splitting_coefficient_α_eV_Å": 0, "conduction_spin_splitting_meV": 0, "conduction_spin_splitting_coefficient_α_eV_Å": 0}, "structure": {"cell": {"a": 3.128, "c": 4.183}, "sites": [["Li", "1a", 0, 0, 0], ["Hf", "1d", 0.5, 0.5, 0.5], ["O", "1c", 0.5, 0.5, 0], ["N", "1b", 0, 0, 0.5]], "relaxed_in": "r²SCAN", "starting_structure": "a calculated one from the Open Quantum Materials Database"}, "ground_state": {"method": "r²SCAN", "program": "dft", "energy_above_hull_meV_per_atom": 36, "magnetic_order": "none"}, "notes_on_the_results": {"notes": ["In so narrow a gap the coupling may have inverted the bands, which this calculation doesn't check.", "Without the coupling, neither edge is a threefold level that lies clear of the other bands, so no split-off energy is given.", "The remaining notes are on the crystal's structure and ground state.", "In r²SCAN, a gap as narrow as this crystal's is often half the real one, or less."]}, "run_times": {"this_property": ["r²SCAN+SOC single point with band energies (4 atoms, 360 k-points, with a search for the band edges over many further k-points): 5 s on 4 vCPUs (AMD EPYC)."]}}